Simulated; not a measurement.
{"material": "amorphous BLaO₃ on GaN", "family": "amorphous insulators on GaN and silicon carbide", "design": {"channel": "GaN", "host": "La", "guest": "B", "share": 0.5, "nitrogen": 0}, "what": "one periodic stack of amorphous BLaO₃ and GaN(0001), with two interfaces", "formula": "Ga120La23B23H18N120O78", "method": "Quenched from the melt with the learned potential PET-MAD, and partly relaxed in r²SCAN with the channel's inner planes held. The barriers use this stack's line-up, HSE06 edges for the channel, and dielectric-dependent PBE0 edges for the vibrating glass. The channel is two mirrored halves, whose backs are capped with hydrogen and face each other across a gap.", "check_against_measurements": {"summary": "Barriers for holes were compared with 18 photoemission values from three groups, mostly of simple oxides on GaN. A change of insulator within one group's values was 0.63 eV off, against 1.03 eV for predicting no change, but among the metal oxides alone it was hardly better than predicting no change. Barriers for electrons failed the same check (1.6 eV off, no better than no change), and oxynitrides, the interface's own dipole and the other properties are unchecked.", "properties": {"barrier for holes": {"bar": "missed, with an error in a change of 0.63 eV, where 0.5 was allowed and predicting no change gives 1.03", "least_change_taken_as_resolved": "0.65 eV"}}, "failed": {"barrier for electrons": "an error in a change of 1.63 eV, against a bar of 0.50 and 1.60 for predicting no change"}}, "known_limit": "Against 12 measured cases on GaN and SiC, ten of this method's conduction edges were within about 0.8 eV, as often high as low. MgO's was about 3 eV too low, and that of an oxide of Al and Ti 1.5 eV too high. So a change in the barrier for electrons between insulators was no better than predicting none.", "caveats": ["By our own rule, a cell is partly crystallised if its cations' strongest Bragg peak is over half a perfect crystal's. Glassy ones have 0.15 to 0.4 of it, and some lie between.", "The hybrid's gaps of these glasses can miss those of real films by about 2 eV either way. Silica's is 9.9 eV against a measured 8.9 (Afanas'ev and Stesmans, 2000), and MgO's barriers on GaN are 2.3 eV for holes and 0.1 for electrons, against a measured 1.2 and 2.8 (Supardan and colleagues, 2019)."], "against_photoemission": "This very pair wasn't compared. In the check's La₂O₃ on GaN, the barrier for holes is 0.97 eV below one group's measured value. This design may miss by another amount.", "quench_ps": 13.8, "partly_crystallised": false, "strongest_bragg_peak_of_the_cations": 0.217, "barriers_ev": {"electrons": 2.861, "holes": 0.755}, "r2scan_gap_at_one_k_point_ev": 1.949, "largest_force_left_ev_angstrom": 0.13, "structure_from_learned_potential": {"lattice_angstrom": [[9.567, 5.524, 0.0], [-9.567, 5.524, 0.0], [0.0, 0.0, 47.228]], "sites_fractional": [["Ga", 0.0005, 0.4966, 0.5923], ["Ga", 0.1678, 0.8294, 0.5975], ["Ga", 0.0043, 0.0002, 0.5926], ["Ga", 0.1652, 0.3314, 0.5916], ["Ga", 0.3307, 0.6577, 0.5961], ["Ga", 0.3293, 0.165, 0.5935], ["Ga", 0.5032, 0.501, 0.5932], ["Ga", 0.6733, 0.8357, 0.595], ["Ga", 0.5, 0.0046, 0.5906], ["Ga", 0.6648, 0.3261, 0.5965], ["Ga", 0.829, 0.6629, 0.593], ["Ga", 0.8348, 0.1638, 0.5928], ["N", 0.1678, 0.6641, 0.5814], ["N", 0.328, 0.9977, 0.5803], ["N", 0.1668, 0.1673, 0.5789], ["N", 0.3348, 0.4959, 0.5803], ["N", 0.4996, 0.832, 0.5823], ["N", 0.5013, 0.3308, 0.5816], ["N", 0.6664, 0.6682, 0.5798], ["N", 0.8372, 0.9999, 0.58], ["N", 0.6716, 0.1682, 0.5797], ["N", 0.8306, 0.4945, 0.5816], ["N", 0.9999, 0.8287, 0.5818], ["N", 0.9993, 0.3312, 0.5785], ["Ga", 0.1676, 0.6672, 0.5397], ["Ga", 0.3313, 0.9992, 0.539], ["Ga", 0.1668, 0.1669, 0.5382], ["Ga", 0.3337, 0.4999, 0.5389], ["Ga", 0.4999, 0.8322, 0.5398], ["Ga", 0.5005, 0.3328, 0.5396], ["Ga", 0.6667, 0.6674, 0.5387], ["Ga", 0.8337, 0.9998, 0.5388], ["Ga", 0.6681, 0.1679, 0.5385], ["Ga", 0.8324, 0.4985, 0.5394], ["Ga", 0.0007, 0.8326, 0.5396], ["Ga", 0.9998, 0.333, 0.538], ["N", 0.0, 0.5, 0.5255], ["N", 0.1667, 0.8333, 0.5255], ["N", 0.0, 0.0, 0.5255], ["N", 0.1667, 0.3333, 0.5255], ["N", 0.3333, 0.6667, 0.5255], ["N", 0.3333, 0.1667, 0.5255], ["N", 0.5, 0.5, 0.5255], ["N", 0.6667, 0.8333, 0.5255], ["N", 0.5, 0.0, 0.5255], ["N", 0.6667, 0.3333, 0.5255], ["N", 0.8333, 0.6667, 0.5255], ["N", 0.8333, 0.1667, 0.5255], ["Ga", 0.0, 0.5, 0.4841], ["Ga", 0.1667, 0.8333, 0.4841], ["Ga", 0.0, 0.0, 0.4841], ["Ga", 0.1667, 0.3333, 0.4841], ["Ga", 0.3333, 0.6667, 0.4841], ["Ga", 0.3333, 0.1667, 0.4841], ["Ga", 0.5, 0.5, 0.4841], ["Ga", 0.6667, 0.8333, 0.4841], ["Ga", 0.5, 0.0, 0.4841], ["Ga", 0.6667, 0.3333, 0.4841], ["Ga", 0.8333, 0.6667, 0.4841], ["Ga", 0.8333, 0.1667, 0.4841], ["N", 0.1667, 0.6667, 0.4706], ["N", 0.3333, 1.0, 0.4706], ["N", 0.1667, 0.1667, 0.4706], ["N", 0.3333, 0.5, 0.4706], ["N", 0.5, 0.8333, 0.4706], ["N", 0.5, 0.3333, 0.4706], ["N", 0.6667, 0.6667, 0.4706], ["N", 0.8333, 1.0, 0.4706], ["N", 0.6667, 0.1667, 0.4706], ["N", 0.8333, 0.5, 0.4706], ["N", 0.0, 0.8333, 0.4706], ["N", 1.0, 0.3333, 0.4706], ["Ga", 0.1667, 0.6667, 0.4291], ["Ga", 0.3333, 1.0, 0.4291], ["Ga", 0.1667, 0.1667, 0.4291], ["Ga", 0.3333, 0.5, 0.4291], ["Ga", 0.5, 0.8333, 0.4291], ["Ga", 0.5, 0.3333, 0.4291], ["Ga", 0.6667, 0.6667, 0.4291], ["Ga", 0.8333, 1.0, 0.4291], ["Ga", 0.6667, 0.1667, 0.4291], ["Ga", 0.8333, 0.5, 0.4291], ["Ga", 0.0, 0.8333, 0.4291], ["Ga", 1.0, 0.3333, 0.4291], ["N", 0.0, 0.5, 0.4156], ["N", 0.1667, 0.8333, 0.4156], ["N", 0.0, 0.0, 0.4156], ["N", 0.1667, 0.3333, 0.4156], ["N", 0.3333, 0.6667, 0.4156], ["N", 0.3333, 0.1667, 0.4156], ["N", 0.5, 0.5, 0.4156], ["N", 0.6667, 0.8333, 0.4156], ["N", 0.5, 0.0, 0.4156], ["N", 0.6667, 0.3333, 0.4156], ["N", 0.8333, 0.6667, 0.4156], ["N", 0.8333, 0.1667, 0.4156], ["Ga", 0.0, 0.5, 0.3741], ["Ga", 0.1667, 0.8333, 0.3741], ["Ga", 0.0, 0.0, 0.3741], ["Ga", 0.1667, 0.3333, 0.3741], ["Ga", 0.3333, 0.6667, 0.3741], ["Ga", 0.3333, 0.1667, 0.3741], ["Ga", 0.5, 0.5, 0.3741], ["Ga", 0.6667, 0.8333, 0.3741], ["Ga", 0.5, 0.0, 0.3741], ["Ga", 0.6667, 0.3333, 0.3741], ["Ga", 0.8333, 0.6667, 0.3741], ["Ga", 0.8333, 0.1667, 0.3741], ["N", 0.1667, 0.6667, 0.3606], ["N", 0.3333, 1.0, 0.3606], ["N", 0.1667, 0.1667, 0.3606], ["N", 0.3333, 0.5, 0.3606], ["N", 0.5, 0.8333, 0.3606], ["N", 0.5, 0.3333, 0.3606], ["N", 0.6667, 0.6667, 0.3606], ["N", 0.8333, 1.0, 0.3606], ["N", 0.6667, 0.1667, 0.3606], ["N", 0.8333, 0.5, 0.3606], ["N", 0.0, 0.8333, 0.3606], ["N", 1.0, 0.3333, 0.3606], ["H", 0.3333, 1.0, 0.339], ["H", 0.1667, 0.1667, 0.339], ["H", 0.3333, 0.5, 0.339], ["H", 0.5, 0.8333, 0.339], ["H", 0.6667, 0.6667, 0.339], ["H", 0.6667, 0.1667, 0.339], ["H", 0.8333, 0.5, 0.339], ["H", 0.0, 0.8333, 0.339], ["H", 1.0, 0.3333, 0.339], ["Ga", 0.9955, 0.4901, 0.0039], ["Ga", 0.1633, 0.833, 0.0028], ["Ga", 0.9992, 0.9925, 0.0024], ["Ga", 0.1592, 0.323, 0.9987], ["Ga", 0.329, 0.6607, 0.9968], ["Ga", 0.3325, 0.161, 0.0078], ["Ga", 0.4932, 0.4947, 0.9982], ["Ga", 0.6661, 0.8228, 0.9968], ["Ga", 0.5005, 0.9918, 0.9967], ["Ga", 0.6666, 0.3276, 0.0012], ["Ga", 0.836, 0.6614, 0.0012], ["Ga", 0.8302, 0.1607, 0.0021], ["N", 0.1636, 0.6635, 0.0126], ["N", 0.3367, 0.9956, 0.0139], ["N", 0.1657, 0.1612, 0.0145], ["N", 0.3264, 0.4929, 0.0124], ["N", 0.4988, 0.8255, 0.0116], ["N", 0.5001, 0.33, 0.0128], ["N", 0.6641, 0.6575, 0.0128], ["N", 0.831, 0.9935, 0.0124], ["N", 0.6612, 0.1585, 0.0139], ["N", 0.8296, 0.4926, 0.0153], ["N", 0.9969, 0.8284, 0.016], ["N", 0.998, 0.3247, 0.0153], ["Ga", 0.1675, 0.6661, 0.0549], ["Ga", 0.335, 0.9981, 0.0559], ["Ga", 0.1652, 0.1669, 0.0561], ["Ga", 0.3325, 0.4996, 0.054], ["Ga", 0.5001, 0.832, 0.0535], ["Ga", 0.5022, 0.3357, 0.0556], ["Ga", 0.6663, 0.6661, 0.0542], ["Ga", 0.8318, 0.9983, 0.0547], ["Ga", 0.6653, 0.165, 0.0551], ["Ga", 0.8328, 0.4996, 0.056], ["Ga", 0.9991, 0.8323, 0.0563], ["Ga", 0.0002, 0.3318, 0.056], ["N", 0.0, 0.5, 0.0685], ["N", 0.1667, 0.8333, 0.0685], ["N", 0.0, 0.0, 0.0685], ["N", 0.1667, 0.3333, 0.0685], ["N", 0.3333, 0.6667, 0.0685], ["N", 0.3333, 0.1667, 0.0685], ["N", 0.5, 0.5, 0.0685], ["N", 0.6667, 0.8333, 0.0685], ["N", 0.5, 0.0, 0.0685], ["N", 0.6667, 0.3333, 0.0685], ["N", 0.8333, 0.6667, 0.0685], ["N", 0.8333, 0.1667, 0.0685], ["Ga", 0.0, 0.5, 0.11], ["Ga", 0.1667, 0.8333, 0.11], ["Ga", 0.0, 0.0, 0.11], ["Ga", 0.1667, 0.3333, 0.11], ["Ga", 0.3333, 0.6667, 0.11], ["Ga", 0.3333, 0.1667, 0.11], ["Ga", 0.5, 0.5, 0.11], ["Ga", 0.6667, 0.8333, 0.11], ["Ga", 0.5, 0.0, 0.11], ["Ga", 0.6667, 0.3333, 0.11], ["Ga", 0.8333, 0.6667, 0.11], ["Ga", 0.8333, 0.1667, 0.11], ["N", 0.1667, 0.6667, 0.1235], ["N", 0.3333, 1.0, 0.1235], ["N", 0.1667, 0.1667, 0.1235], ["N", 0.3333, 0.5, 0.1235], ["N", 0.5, 0.8333, 0.1235], ["N", 0.5, 0.3333, 0.1235], ["N", 0.6667, 0.6667, 0.1235], ["N", 0.8333, 1.0, 0.1235], ["N", 0.6667, 0.1667, 0.1235], ["N", 0.8333, 0.5, 0.1235], ["N", 0.0, 0.8333, 0.1235], ["N", 1.0, 0.3333, 0.1235], ["Ga", 0.1667, 0.6667, 0.165], ["Ga", 0.3333, 1.0, 0.165], ["Ga", 0.1667, 0.1667, 0.165], ["Ga", 0.3333, 0.5, 0.165], ["Ga", 0.5, 0.8333, 0.165], ["Ga", 0.5, 0.3333, 0.165], ["Ga", 0.6667, 0.6667, 0.165], ["Ga", 0.8333, 1.0, 0.165], ["Ga", 0.6667, 0.1667, 0.165], ["Ga", 0.8333, 0.5, 0.165], ["Ga", 0.0, 0.8333, 0.165], ["Ga", 1.0, 0.3333, 0.165], ["N", 0.0, 0.5, 0.1785], ["N", 0.1667, 0.8333, 0.1785], ["N", 0.0, 0.0, 0.1785], ["N", 0.1667, 0.3333, 0.1785], ["N", 0.3333, 0.6667, 0.1785], ["N", 0.3333, 0.1667, 0.1785], ["N", 0.5, 0.5, 0.1785], ["N", 0.6667, 0.8333, 0.1785], ["N", 0.5, 0.0, 0.1785], ["N", 0.6667, 0.3333, 0.1785], ["N", 0.8333, 0.6667, 0.1785], ["N", 0.8333, 0.1667, 0.1785], ["Ga", 0.0, 0.5, 0.22], ["Ga", 0.1667, 0.8333, 0.22], ["Ga", 0.0, 0.0, 0.22], ["Ga", 0.1667, 0.3333, 0.22], ["Ga", 0.3333, 0.6667, 0.22], ["Ga", 0.3333, 0.1667, 0.22], ["Ga", 0.5, 0.5, 0.22], ["Ga", 0.6667, 0.8333, 0.22], ["Ga", 0.5, 0.0, 0.22], ["Ga", 0.6667, 0.3333, 0.22], ["Ga", 0.8333, 0.6667, 0.22], ["Ga", 0.8333, 0.1667, 0.22], ["N", 0.1667, 0.6667, 0.2335], ["N", 0.3333, 1.0, 0.2335], ["N", 0.1667, 0.1667, 0.2335], ["N", 0.3333, 0.5, 0.2335], ["N", 0.5, 0.8333, 0.2335], ["N", 0.5, 0.3333, 0.2335], ["N", 0.6667, 0.6667, 0.2335], ["N", 0.8333, 1.0, 0.2335], ["N", 0.6667, 0.1667, 0.2335], ["N", 0.8333, 0.5, 0.2335], ["N", 0.0, 0.8333, 0.2335], ["N", 1.0, 0.3333, 0.2335], ["H", 0.3333, 1.0, 0.2551], ["H", 0.1667, 0.1667, 0.2551], ["H", 0.3333, 0.5, 0.2551], ["H", 0.5, 0.8333, 0.2551], ["H", 0.6667, 0.6667, 0.2551], ["H", 0.6667, 0.1667, 0.2551], ["H", 0.8333, 0.5, 0.2551], ["H", 0.0, 0.8333, 0.2551], ["H", 1.0, 0.3333, 0.2551], ["La", 0.2538, 0.7319, 0.866], ["La", 0.279, 0.4538, 0.9312], ["O", 0.0095, 0.6094, 0.8412], ["O", 0.804, 0.6214, 0.7972], ["B", 0.4589, 0.3063, 0.9002], ["La", 0.2401, 0.9537, 0.6747], ["O", 0.6719, 0.5507, 0.6732], ["O", 0.1609, 0.1467, 0.6724], ["O", 0.6613, 0.305, 0.8189], ["O", 0.1265, 0.3321, 0.6315], ["O", 0.7165, 0.0284, 0.9125], ["B", 0.5617, 0.0089, 0.8643], ["O", 0.4532, 0.3849, 0.6959], ["B", 0.9711, 0.307, 0.7159], ["B", 0.5225, 0.2379, 0.8269], ["O", 0.4661, 0.294, 0.8443], ["O", 0.8776, 0.1942, 0.6325], ["O", 0.1571, 0.9124, 0.8756], ["La", 0.4993, 0.5805, 0.8607], ["O", 0.9806, 0.196, 0.7057], ["La", 0.9293, 0.0923, 0.9285], ["O", 0.8792, 0.6071, 0.9022], ["O", 0.9579, 0.0291, 0.8784], ["O", 0.126, 0.2806, 0.9613], ["O", 0.0988, 0.2637, 0.8371], ["B", 0.7211, 0.3825, 0.7308], ["O", 0.6671, 0.7134, 0.8967], ["La", 0.527, 0.816, 0.9258], ["B", 0.5549, 0.1579, 0.6467], ["B", 0.0209, 0.542, 0.8184], ["B", 0.2991, 0.0074, 0.7499], ["O", 0.0309, 0.578, 0.791], ["O", 0.6449, 0.2565, 0.7442], ["O", 0.3756, 0.1671, 0.9043], ["O", 0.2947, 0.1697, 0.6321], ["O", 0.6809, 0.8073, 0.9586], ["O", 0.3846, 0.6444, 0.8911], ["B", 0.6588, 0.5648, 0.6443], ["La", 0.5579, 0.0401, 0.7193], ["B", 0.3009, 0.0009, 0.8211], ["O", 0.2418, 0.5574, 0.7069], ["O", 0.0892, 0.9263, 0.9219], ["O", 0.3033, 0.0414, 0.7217], ["B", 0.1079, 0.366, 0.8207], ["La", 0.7676, 0.4173, 0.8638], ["B", 0.0336, 0.3779, 0.8939], ["O", 0.4443, 0.0963, 0.8179], ["O", 0.362, 0.6489, 0.8262], ["O", 0.1066, 0.5169, 0.9013], ["O", 0.7087, 0.33, 0.9613], ["La", 0.5054, 0.8464, 0.6538], ["O", 0.996, 0.9055, 0.705], ["O", 0.5302, 0.5151, 0.6328], ["O", 0.8582, 0.8189, 0.8256], ["La", 0.3189, 0.4494, 0.6679], ["La", 0.1022, 0.1096, 0.7346], ["O", 0.6775, 0.9852, 0.6873], ["O", 0.8265, 0.1192, 0.7991], ["B", 0.091, 0.9256, 0.9515], ["O", 0.9584, 0.4371, 0.965], ["O", 0.4768, 0.4747, 0.9597], ["O", 0.6785, 0.9979, 0.7613], ["O", 0.3225, 0.6604, 0.7768], ["La", 0.8452, 0.1156, 0.85], ["La", 0.5774, 0.1382, 0.9199], ["O", 0.6455, 0.1516, 0.8673], ["B", 0.587, 0.438, 0.6919], ["La", 0.8938, 0.7963, 0.8746], ["La", 0.4815, 0.8901, 0.7956], ["B", 0.8292, 0.3203, 0.9618], ["O", 0.9121, 0.0208, 0.7638], ["O", 0.9906, 0.3398, 0.7446], ["O", 0.7151, 0.5959, 0.8453], ["O", 0.2683, 0.863, 0.8195], ["O", 0.3445, 0.6321, 0.6338], ["O", 0.2136, 0.0298, 0.7676], ["La", 0.6875, 0.5849, 0.9341], ["La", 0.049, 0.6388, 0.9364], ["O", 0.903, 0.3168, 0.8827], ["La", 0.0988, 0.5942, 0.7385], ["O", 0.3057, 0.6482, 0.9583], ["O", 0.0018, 0.4034, 0.8242], ["O", 0.5046, 0.1202, 0.6736], ["O", 0.211, 0.4393, 0.8013], ["B", 0.1653, 0.124, 0.6442], ["O", 0.4598, 0.9383, 0.8841], ["O", 0.8195, 0.1914, 0.9623], ["O", 0.8737, 0.6579, 0.9637], ["O", 0.1734, 0.8203, 0.6358], ["O", 0.5004, 0.9901, 0.9582], ["O", 0.1605, 0.8696, 0.9645], ["O", 0.603, 0.3687, 0.9036], ["O", 0.0912, 0.295, 0.9011], ["B", 0.7837, 0.6732, 0.8207], ["O", 0.0399, 0.0287, 0.6313], ["O", 0.0242, 0.7775, 0.7439], ["O", 0.2339, 0.8239, 0.9125], ["O", 0.5076, 0.0421, 0.6288], ["O", 0.7036, 0.8638, 0.6333], ["O", 0.4663, 0.6735, 0.6881], ["B", 0.3576, 0.6821, 0.7], ["O", 0.5918, 0.9389, 0.8437], ["La", 0.8881, 0.5192, 0.6692], ["B", 0.0104, 0.7974, 0.716], ["B", 0.9969, 0.3235, 0.633], ["La", 0.8135, 0.325, 0.7806], ["O", 0.8405, 0.4825, 0.7423], ["B", 0.809, 0.0424, 0.7741], ["La", 0.876, 0.0126, 0.6698], ["O", 0.68, 0.4004, 0.7038], ["O", 0.4001, 0.3888, 0.8939], ["O", 0.9511, 0.3944, 0.6979], ["O", 0.9887, 0.4454, 0.6316], ["O", 0.3589, 0.8091, 0.7], ["O", 0.7872, 0.6218, 0.6314], ["B", 0.2989, 0.5851, 0.8005], ["B", 0.1741, 0.8966, 0.9033], ["O", 0.6437, 0.2924, 0.6364], ["La", 0.2121, 0.1613, 0.8646], ["La", 0.0342, 0.8218, 0.7928], ["O", 0.0375, 0.716, 0.697], ["O", 0.2008, 0.0346, 0.8251], ["O", 0.0192, 0.9819, 0.9635], ["O", 0.3803, 0.9521, 0.759]]}, "structure_after_r2scan": {"lattice_angstrom": [[9.567, 5.524, 0.0], [-9.567, 5.524, 0.0], [0.0, 0.0, 47.228]], "sites_fractional": [["Ga", 0.0012, 0.5006, 0.5926], ["Ga", 0.1664, 0.8312, 0.5972], ["Ga", 0.0054, 0.0028, 0.5929], ["Ga", 0.1653, 0.3342, 0.5918], ["Ga", 0.3326, 0.6618, 0.5969], ["Ga", 0.3312, 0.1663, 0.5929], ["Ga", 0.5023, 0.502, 0.5934], ["Ga", 0.6773, 0.8389, 0.5951], ["Ga", 0.4995, 0.006, 0.5921], ["Ga", 0.6663, 0.3294, 0.5958], ["Ga", 0.8284, 0.6639, 0.5929], ["Ga", 0.8355, 0.1665, 0.5926], ["N", 0.1692, 0.6667, 0.5814], ["N", 0.3293, 0.9985, 0.5802], ["N", 0.1683, 0.1705, 0.5789], ["N", 0.3348, 0.4989, 0.5805], ["N", 0.5024, 0.8355, 0.5827], ["N", 0.5022, 0.3332, 0.5812], ["N", 0.666, 0.6696, 0.5796], ["N", 0.8397, 0.0038, 0.5798], ["N", 0.6705, 0.1683, 0.5799], ["N", 0.8318, 0.4969, 0.581], ["N", 0.9988, 0.8308, 0.5815], ["N", 0.9998, 0.3344, 0.5785], ["Ga", 0.1678, 0.6675, 0.5399], ["Ga", 0.3318, 0.9991, 0.5392], ["Ga", 0.1669, 0.1674, 0.5383], ["Ga", 0.3337, 0.5004, 0.5393], ["Ga", 0.5003, 0.833, 0.5404], ["Ga", 0.5006, 0.3333, 0.5396], ["Ga", 0.6666, 0.6675, 0.5389], ["Ga", 0.834, 0.0003, 0.5389], ["Ga", 0.6675, 0.1675, 0.5389], ["Ga", 0.8327, 0.4989, 0.5394], ["Ga", 0.0005, 0.8329, 0.5398], ["Ga", 0.9999, 0.3335, 0.5381], ["N", 0.0, 0.5, 0.5255], ["N", 0.1667, 0.8333, 0.5255], ["N", 0.0, 0.0, 0.5255], ["N", 0.1667, 0.3333, 0.5255], ["N", 0.3333, 0.6667, 0.5255], ["N", 0.3333, 0.1667, 0.5255], ["N", 0.5, 0.5, 0.5255], ["N", 0.6667, 0.8333, 0.5255], ["N", 0.5, 0.0, 0.5255], ["N", 0.6667, 0.3333, 0.5255], ["N", 0.8333, 0.6667, 0.5255], ["N", 0.8333, 0.1667, 0.5255], ["Ga", 0.0, 0.5, 0.4841], ["Ga", 0.1667, 0.8333, 0.4841], ["Ga", 0.0, 0.0, 0.4841], ["Ga", 0.1667, 0.3333, 0.4841], ["Ga", 0.3333, 0.6667, 0.4841], ["Ga", 0.3333, 0.1667, 0.4841], ["Ga", 0.5, 0.5, 0.4841], ["Ga", 0.6667, 0.8333, 0.4841], ["Ga", 0.5, 0.0, 0.4841], ["Ga", 0.6667, 0.3333, 0.4841], ["Ga", 0.8333, 0.6667, 0.4841], ["Ga", 0.8333, 0.1667, 0.4841], ["N", 0.1667, 0.6667, 0.4706], ["N", 0.3333, 1.0, 0.4706], ["N", 0.1667, 0.1667, 0.4706], ["N", 0.3333, 0.5, 0.4706], ["N", 0.5, 0.8333, 0.4706], ["N", 0.5, 0.3333, 0.4706], ["N", 0.6667, 0.6667, 0.4706], ["N", 0.8333, 1.0, 0.4706], ["N", 0.6667, 0.1667, 0.4706], ["N", 0.8333, 0.5, 0.4706], ["N", 0.0, 0.8333, 0.4706], ["N", 1.0, 0.3333, 0.4706], ["Ga", 0.1667, 0.6667, 0.4291], ["Ga", 0.3333, 1.0, 0.4291], ["Ga", 0.1667, 0.1667, 0.4291], ["Ga", 0.3333, 0.5, 0.4291], ["Ga", 0.5, 0.8333, 0.4291], ["Ga", 0.5, 0.3333, 0.4291], ["Ga", 0.6667, 0.6667, 0.4291], ["Ga", 0.8333, 1.0, 0.4291], ["Ga", 0.6667, 0.1667, 0.4291], ["Ga", 0.8333, 0.5, 0.4291], ["Ga", 0.0, 0.8333, 0.4291], ["Ga", 1.0, 0.3333, 0.4291], ["N", 0.0, 0.5, 0.4156], ["N", 0.1667, 0.8333, 0.4156], ["N", 0.0, 0.0, 0.4156], ["N", 0.1667, 0.3333, 0.4156], ["N", 0.3333, 0.6667, 0.4156], ["N", 0.3333, 0.1667, 0.4156], ["N", 0.5, 0.5, 0.4156], ["N", 0.6667, 0.8333, 0.4156], ["N", 0.5, 0.0, 0.4156], ["N", 0.6667, 0.3333, 0.4156], ["N", 0.8333, 0.6667, 0.4156], ["N", 0.8333, 0.1667, 0.4156], ["Ga", 0.0, 0.5, 0.3741], ["Ga", 0.1667, 0.8333, 0.3741], ["Ga", 0.0, 0.0, 0.3741], ["Ga", 0.1667, 0.3333, 0.3741], ["Ga", 0.3333, 0.6667, 0.3741], ["Ga", 0.3333, 0.1667, 0.3741], ["Ga", 0.5, 0.5, 0.3741], ["Ga", 0.6667, 0.8333, 0.3741], ["Ga", 0.5, 0.0, 0.3741], ["Ga", 0.6667, 0.3333, 0.3741], ["Ga", 0.8333, 0.6667, 0.3741], ["Ga", 0.8333, 0.1667, 0.3741], ["N", 0.1667, 0.6667, 0.3606], ["N", 0.3333, 1.0, 0.3606], ["N", 0.1667, 0.1667, 0.3606], ["N", 0.3333, 0.5, 0.3606], ["N", 0.5, 0.8333, 0.3606], ["N", 0.5, 0.3333, 0.3606], ["N", 0.6667, 0.6667, 0.3606], ["N", 0.8333, 1.0, 0.3606], ["N", 0.6667, 0.1667, 0.3606], ["N", 0.8333, 0.5, 0.3606], ["N", 0.0, 0.8333, 0.3606], ["N", 1.0, 0.3333, 0.3606], ["H", 0.3333, 1.0, 0.339], ["H", 0.1667, 0.1667, 0.339], ["H", 0.3333, 0.5, 0.339], ["H", 0.5, 0.8333, 0.339], ["H", 0.6667, 0.6667, 0.339], ["H", 0.6667, 0.1667, 0.339], ["H", 0.8333, 0.5, 0.339], ["H", 0.0, 0.8333, 0.339], ["H", 1.0, 0.3333, 0.339], ["Ga", 0.9991, 0.4972, 0.003], ["Ga", 0.1642, 0.8399, 0.0022], ["Ga", 0.999, 0.9978, 0.0029], ["Ga", 0.1623, 0.3298, 0.9982], ["Ga", 0.332, 0.669, 0.9966], ["Ga", 0.3333, 0.166, 0.0068], ["Ga", 0.4933, 0.5009, 0.9974], ["Ga", 0.6666, 0.8302, 0.9966], ["Ga", 0.5024, 0.0004, 0.9959], ["Ga", 0.6688, 0.3334, 0.0007], ["Ga", 0.8361, 0.6666, 0.0012], ["Ga", 0.8318, 0.1672, 0.0023], ["N", 0.1651, 0.6702, 0.0124], ["N", 0.3377, 0.0009, 0.0139], ["N", 0.1672, 0.1668, 0.0146], ["N", 0.328, 0.4998, 0.0125], ["N", 0.5005, 0.8336, 0.0116], ["N", 0.5014, 0.3354, 0.0122], ["N", 0.6645, 0.6636, 0.0126], ["N", 0.8314, 0.9994, 0.013], ["N", 0.663, 0.1648, 0.014], ["N", 0.8321, 0.498, 0.0151], ["N", 0.9977, 0.8333, 0.0162], ["N", 0.0006, 0.3316, 0.0152], ["Ga", 0.1676, 0.667, 0.0545], ["Ga", 0.3352, 0.9989, 0.0555], ["Ga", 0.1656, 0.1676, 0.0559], ["Ga", 0.3325, 0.5005, 0.0537], ["Ga", 0.5003, 0.8333, 0.0532], ["Ga", 0.5024, 0.3363, 0.0551], ["Ga", 0.6661, 0.6668, 0.0539], ["Ga", 0.8315, 0.9989, 0.0547], ["Ga", 0.6652, 0.1656, 0.0549], ["Ga", 0.8332, 0.5001, 0.0556], ["Ga", 0.9992, 0.8326, 0.0563], ["Ga", 0.0007, 0.3329, 0.0556], ["N", 0.0, 0.5, 0.0685], ["N", 0.1667, 0.8333, 0.0685], ["N", 0.0, 0.0, 0.0685], ["N", 0.1667, 0.3333, 0.0685], ["N", 0.3333, 0.6667, 0.0685], ["N", 0.3333, 0.1667, 0.0685], ["N", 0.5, 0.5, 0.0685], ["N", 0.6667, 0.8333, 0.0685], ["N", 0.5, 0.0, 0.0685], ["N", 0.6667, 0.3333, 0.0685], ["N", 0.8333, 0.6667, 0.0685], ["N", 0.8333, 0.1667, 0.0685], ["Ga", 0.0, 0.5, 0.11], ["Ga", 0.1667, 0.8333, 0.11], ["Ga", 0.0, 0.0, 0.11], ["Ga", 0.1667, 0.3333, 0.11], ["Ga", 0.3333, 0.6667, 0.11], ["Ga", 0.3333, 0.1667, 0.11], ["Ga", 0.5, 0.5, 0.11], ["Ga", 0.6667, 0.8333, 0.11], ["Ga", 0.5, 0.0, 0.11], ["Ga", 0.6667, 0.3333, 0.11], ["Ga", 0.8333, 0.6667, 0.11], ["Ga", 0.8333, 0.1667, 0.11], ["N", 0.1667, 0.6667, 0.1235], ["N", 0.3333, 1.0, 0.1235], ["N", 0.1667, 0.1667, 0.1235], ["N", 0.3333, 0.5, 0.1235], ["N", 0.5, 0.8333, 0.1235], ["N", 0.5, 0.3333, 0.1235], ["N", 0.6667, 0.6667, 0.1235], ["N", 0.8333, 1.0, 0.1235], ["N", 0.6667, 0.1667, 0.1235], ["N", 0.8333, 0.5, 0.1235], ["N", 0.0, 0.8333, 0.1235], ["N", 1.0, 0.3333, 0.1235], ["Ga", 0.1667, 0.6667, 0.165], ["Ga", 0.3333, 1.0, 0.165], ["Ga", 0.1667, 0.1667, 0.165], ["Ga", 0.3333, 0.5, 0.165], ["Ga", 0.5, 0.8333, 0.165], ["Ga", 0.5, 0.3333, 0.165], ["Ga", 0.6667, 0.6667, 0.165], ["Ga", 0.8333, 1.0, 0.165], ["Ga", 0.6667, 0.1667, 0.165], ["Ga", 0.8333, 0.5, 0.165], ["Ga", 0.0, 0.8333, 0.165], ["Ga", 1.0, 0.3333, 0.165], ["N", 0.0, 0.5, 0.1785], ["N", 0.1667, 0.8333, 0.1785], ["N", 0.0, 0.0, 0.1785], ["N", 0.1667, 0.3333, 0.1785], ["N", 0.3333, 0.6667, 0.1785], ["N", 0.3333, 0.1667, 0.1785], ["N", 0.5, 0.5, 0.1785], ["N", 0.6667, 0.8333, 0.1785], ["N", 0.5, 0.0, 0.1785], ["N", 0.6667, 0.3333, 0.1785], ["N", 0.8333, 0.6667, 0.1785], ["N", 0.8333, 0.1667, 0.1785], ["Ga", 0.0, 0.5, 0.22], ["Ga", 0.1667, 0.8333, 0.22], ["Ga", 0.0, 0.0, 0.22], ["Ga", 0.1667, 0.3333, 0.22], ["Ga", 0.3333, 0.6667, 0.22], ["Ga", 0.3333, 0.1667, 0.22], ["Ga", 0.5, 0.5, 0.22], ["Ga", 0.6667, 0.8333, 0.22], ["Ga", 0.5, 0.0, 0.22], ["Ga", 0.6667, 0.3333, 0.22], ["Ga", 0.8333, 0.6667, 0.22], ["Ga", 0.8333, 0.1667, 0.22], ["N", 0.1667, 0.6667, 0.2335], ["N", 0.3333, 1.0, 0.2335], ["N", 0.1667, 0.1667, 0.2335], ["N", 0.3333, 0.5, 0.2335], ["N", 0.5, 0.8333, 0.2335], ["N", 0.5, 0.3333, 0.2335], ["N", 0.6667, 0.6667, 0.2335], ["N", 0.8333, 1.0, 0.2335], ["N", 0.6667, 0.1667, 0.2335], ["N", 0.8333, 0.5, 0.2335], ["N", 0.0, 0.8333, 0.2335], ["N", 1.0, 0.3333, 0.2335], ["H", 0.3333, 1.0, 0.2551], ["H", 0.1667, 0.1667, 0.2551], ["H", 0.3333, 0.5, 0.2551], ["H", 0.5, 0.8333, 0.2551], ["H", 0.6667, 0.6667, 0.2551], ["H", 0.6667, 0.1667, 0.2551], ["H", 0.8333, 0.5, 0.2551], ["H", 0.0, 0.8333, 0.2551], ["H", 1.0, 0.3333, 0.2551], ["La", 0.2543, 0.7656, 0.865], ["La", 0.2759, 0.4775, 0.9302], ["O", 0.0031, 0.6494, 0.8415], ["O", 0.794, 0.6839, 0.7946], ["B", 0.4599, 0.3385, 0.9006], ["La", 0.2553, 0.9624, 0.6733], ["O", 0.6696, 0.5683, 0.6729], ["O", 0.1749, 0.1616, 0.6712], ["O", 0.6733, 0.3376, 0.8165], ["O", 0.1262, 0.3418, 0.6312], ["O", 0.7253, 0.0623, 0.9108], ["B", 0.5663, 0.0464, 0.8631], ["O", 0.4531, 0.4138, 0.6977], ["B", 0.9815, 0.3308, 0.7146], ["B", 0.5345, 0.2712, 0.8247], ["O", 0.4831, 0.3279, 0.8434], ["O", 0.8781, 0.2016, 0.6319], ["O", 0.1638, 0.9454, 0.8756], ["La", 0.4996, 0.6137, 0.8599], ["O", 0.0321, 0.248, 0.7034], ["La", 0.9349, 0.1108, 0.9289], ["O", 0.8788, 0.6418, 0.9024], ["O", 0.9737, 0.0664, 0.8794], ["O", 0.1376, 0.2968, 0.9607], ["O", 0.1182, 0.322, 0.8418], ["B", 0.73, 0.4138, 0.7333], ["O", 0.6708, 0.7489, 0.8965], ["La", 0.533, 0.8469, 0.9241], ["B", 0.5619, 0.1671, 0.6469], ["B", 0.0145, 0.5784, 0.8192], ["B", 0.317, 0.0351, 0.7485], ["O", 0.0259, 0.6108, 0.7918], ["O", 0.657, 0.2816, 0.744], ["O", 0.3767, 0.199, 0.9045], ["O", 0.3011, 0.164, 0.6313], ["O", 0.6807, 0.8258, 0.9583], ["O", 0.3874, 0.6776, 0.8903], ["B", 0.6531, 0.569, 0.644], ["La", 0.581, 0.0715, 0.7184], ["B", 0.3099, 0.0358, 0.8188], ["O", 0.2159, 0.587, 0.7031], ["O", 0.0917, 0.9514, 0.9222], ["O", 0.3078, 0.0615, 0.7202], ["B", 0.1124, 0.4111, 0.8235], ["La", 0.7596, 0.452, 0.8621], ["B", 0.0239, 0.4136, 0.8954], ["O", 0.4528, 0.1322, 0.8148], ["O", 0.3718, 0.6885, 0.8253], ["O", 0.1123, 0.5534, 0.9001], ["O", 0.7155, 0.3403, 0.9612], ["La", 0.527, 0.8523, 0.6549], ["O", 0.9947, 0.9253, 0.702], ["O", 0.5238, 0.5174, 0.6326], ["O", 0.8618, 0.8689, 0.8271], ["La", 0.3021, 0.4579, 0.6708], ["La", 0.1226, 0.1269, 0.7332], ["O", 0.6944, 0.9987, 0.6881], ["O", 0.8739, 0.1585, 0.8026], ["B", 0.0913, 0.9434, 0.9518], ["O", 0.966, 0.4532, 0.9638], ["O", 0.4764, 0.49, 0.9591], ["O", 0.7198, 0.0576, 0.7647], ["O", 0.3237, 0.6948, 0.7762], ["La", 0.857, 0.1587, 0.8539], ["La", 0.5797, 0.1692, 0.9186], ["O", 0.6443, 0.1885, 0.8671], ["B", 0.588, 0.4691, 0.6943], ["La", 0.8988, 0.8297, 0.8742], ["La", 0.4918, 0.9237, 0.7955], ["B", 0.8374, 0.3331, 0.9617], ["O", 0.9379, 0.0431, 0.7666], ["O", 0.0036, 0.3701, 0.7428], ["O", 0.715, 0.6392, 0.8437], ["O", 0.2786, 0.8989, 0.8181], ["O", 0.3474, 0.6439, 0.6347], ["O", 0.2392, 0.0621, 0.7672], ["La", 0.6877, 0.6171, 0.9336], ["La", 0.0433, 0.6601, 0.935], ["O", 0.8934, 0.3616, 0.8847], ["La", 0.1034, 0.6282, 0.7421], ["O", 0.3141, 0.6686, 0.9583], ["O", 0.0016, 0.4424, 0.8264], ["O", 0.5233, 0.1432, 0.6744], ["O", 0.2064, 0.4791, 0.802], ["B", 0.1751, 0.1304, 0.6436], ["O", 0.4636, 0.9702, 0.8825], ["O", 0.8302, 0.2058, 0.9633], ["O", 0.8706, 0.6707, 0.9637], ["O", 0.1637, 0.8238, 0.6352], ["O", 0.5055, 0.0142, 0.9577], ["O", 0.1611, 0.8867, 0.9645], ["O", 0.6034, 0.4009, 0.9039], ["O", 0.0688, 0.3226, 0.904], ["B", 0.782, 0.7259, 0.82], ["O", 0.0466, 0.0402, 0.631], ["O", 0.033, 0.8198, 0.7429], ["O", 0.2348, 0.849, 0.912], ["O", 0.5031, 0.042, 0.6307], ["O", 0.7196, 0.8717, 0.6329], ["O", 0.4506, 0.683, 0.6907], ["B", 0.3428, 0.7041, 0.6984], ["O", 0.6049, 0.9851, 0.8422], ["La", 0.8844, 0.5296, 0.6705], ["B", 0.0114, 0.8216, 0.7146], ["B", 0.9959, 0.3323, 0.6328], ["La", 0.8269, 0.3347, 0.7801], ["O", 0.8511, 0.509, 0.7452], ["B", 0.8452, 0.0801, 0.7777], ["La", 0.8986, 0.0411, 0.67], ["O", 0.6863, 0.4476, 0.7083], ["O", 0.4006, 0.4194, 0.8931], ["O", 0.9119, 0.3753, 0.6969], ["O", 0.9859, 0.4526, 0.6318], ["O", 0.3636, 0.8391, 0.6972], ["O", 0.7798, 0.616, 0.6306], ["B", 0.3009, 0.622, 0.8004], ["B", 0.1772, 0.9244, 0.9033], ["O", 0.6477, 0.297, 0.635], ["La", 0.2226, 0.192, 0.8632], ["La", 0.026, 0.8695, 0.7914], ["O", 0.0329, 0.731, 0.6975], ["O", 0.2102, 0.0707, 0.8237], ["O", 0.0151, 0.9935, 0.9643], ["O", 0.4022, 0.9823, 0.7563]]}, "definitions": "The barrier for holes is the channel's valence edge less the insulator's, and that for electrons is the insulator's conduction edge less the channel's. By our own rule, the glass's valence edge passes over one filled level for every 20 anions, which in oxides usually puts it 0.2 to 0.7 eV under the highest, and with nitrogen can put it further. Its conduction edge passes over up to as many empty levels that are spread over fewer than ten atoms.", "run_times": ["r²SCAN and HSE06 on the channel's crystal (4 atoms): 11 s on 16 vCPUs (Intel Xeon).", "melt, quench and vibrations of the glass with PET-MAD, 6 runs (105 atoms): 2,543 to 3,599 s each on 4 vCPUs (AMD EPYC).", "r²SCAN relaxation of the glass in the DFT code, 6 runs (105 atoms): 509 to 1,582 s each on 16 vCPUs (AMD EPYC, Intel Xeon).", "levels of the glass in the DFT code, once with HSE06 and twice with dielectric-dependent PBE0, 6 runs (105 atoms): 310 to 677 s each on 16 vCPUs (AMD EPYC, Intel Xeon).", "melt and quench of the insulator on the channel with PET-MAD, 10 runs (292 atoms): 1,561 to 2,858 s each on 16 vCPUs (AMD EPYC).", "r²SCAN relaxation of the stack in the DFT code, 10 runs (382 atoms): 406 to 1,367 s each on 16 vCPUs (AMD EPYC, Intel Xeon)."]}